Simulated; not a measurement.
{"material": "TiAl₂ on SiGe(001)", "family": "metallic compounds on silicon and germanium", "design": {"semiconductor": "SiGe", "face": "(001)", "contact": "TiAl2"}, "name": "TiAl₂ on SiGe(001)", "semiconductor": "SiGe", "semiconductor_face": "(001)", "contact": "TiAl2", "contact_structure": "relaxed from COD 1528043", "contact_space_group": "Cmmm", "spin": "none, so any magnetic order is left out", "terminating_element": null, "segregated_element": null, "method": "Periodic cells of alternating semiconductor and contact, each with two interfaces and its own orientation of the contact, which takes the strain. The learned potential PET-MAD chose each cell's endings and arrangement. Our DFT code then relaxed all but the semiconductor's middle in r²SCAN (PAW, 480 eV). A barrier joins r²SCAN's Fermi level to the bulk's HSE06 band edges through the electrostatic potential in that middle, with spin–orbit coupling in the valence edge. It and the interface energy are means of the cell's two interfaces. The interface energy is against the bulk semiconductor and the strained contact, whose strain energy is the learned potential's, at the chemical potentials given, which are in the middle of any range that is left free, and against the pure element for any added atoms. That with no reservoir has each cell at the potentials that favour it least, of those that the two crystals allow. A relaxation has settled once its forces are under 0.12 eV/Å and the next step promises under 0.03 eV, or once they are under 0.35 eV/Å and two steps have gained under 0.03 eV.", "check_against_measurements": {"summary": "This method failed its comparison with measurements on such contacts. Against published barriers of 12 compound contacts on Si and Ge, half of them sputtered nitrides and most with one reading, it was 0.30 eV off (root mean square). The difference between two contacts was 0.36 eV off, which is worse than the 0.26 eV of predicting none, and had the right sign in only 7 of 18 pairs that differ by 0.2 eV or more. Three of the nitrides, including the worst miss, had an amorphous layer at the interface, which the calculation lacks, but it fails without them too. SiGe and interface energies are unchecked. So these values are this method's, and aren't known to be a real contact's.", "properties": {}}, "notes": ["every interface is clean and at 0 K; the search lets the outer 3 to 4 Å of each crystal mix, which for a reactive metal can take up most or all of the contact, as that may be only 11 Å thick", "the search is short and can miss the lowest arrangement, and the barriers have no image lowering or band bending", "the k-mesh is shifted to leave out the zone's centre, so states at a band's very edge aren't sampled; a negative barrier means that the Fermi level lies in the band, and its size is rough", "VASP supplied the band edges' small steps from the k-mesh to the true extrema, and the spin–orbit shift", "SiGe is an ordered crystal, which stands for the alloy with equal parts"], "caution": "Some of these results are doubtful; see the notes after them.", "electron_barrier_eV": 0.34, "hole_barrier_eV": 0.7, "hse06_band_gap_eV": 1.03, "interface_energy_J_per_m2": 0.94, "interface_energy_with_no_reservoir_J_per_m2": 1.3, "values_are": "means over the cells", "cells_without_a_result": 0, "barrier_standard_error_eV": 0.12, "barrier_standard_error_is": "from these cells' scatter", "chemical_potentials_against_the_elements_eV": {"Si": 0.01, "Ge": 0.01, "Ti": -0.72, "Al": -0.35}, "cells": [{"contact_face": "(010)", "contact_strains_percent": [0.2, -1.8], "area_angstrom2": 61.5, "formula": "Al40Ge36Si36Ti24", "electron_barrier_eV": 0.12, "hole_barrier_eV": 0.92, "interface_energy_J_per_m2": 0.86, "k_mesh": [4, 4, 1], "largest_force_eV_per_angstrom": 0.045, "relaxation_settled": true, "thickest_mixed_layer_angstrom": 0.0, "contact_atoms": 64, "contact_atoms_over_3.6_angstrom_from_the_semiconductors": 48, "structure_from_the_learned_potential": {"lattice_angstrom": [[7.841, 0.0, 0.0], [0.0, 7.841, 0.0], [1.956, -1.973, 41.14]], "species": ["Ti", "Ti", "Ti", "Ti", "Al", "Al", "Al", "Al", "Al", "Al", "Al", "Al", "Ti", "Ti", "Ti", "Ti", "Si", "Si", "Si", "Si", "Ge", "Ge", "Ge", "Ge", "Si", "Si", "Si", "Si", "Ge", "Ge", "Ge", "Ge", "Si", "Si", "Si", "Si", "Ge", "Ge", "Ge", "Ge", "Si", "Si", "Si", "Si", "Ge", "Ge", "Ge", "Ge", "Si", "Si", "Si", "Si", "Ge", "Ge", "Ge", "Ge", "Si", "Si", "Si", "Si", "Ge", "Ge", "Ge", "Ge", "Si", "Si", "Si", "Si", "Ge", "Ge", "Ge", "Ge", "Si", "Si", "Si", "Si", "Ge", "Ge", "Ge", "Ge", "Si", "Si", "Si", "Si", "Ge", "Ge", "Ge", "Ge", "Ti", "Ti", "Ti", "Ti", "Al", "Al", "Al", "Al", "Al", "Al", "Al", "Al", "Ti", "Ti", "Ti", "Ti", "Al", "Al", "Al", "Al", "Al", "Al", "Al", "Al", "Ti", "Ti", "Ti", "Ti", "Al", "Al", "Al", "Al", "Al", "Al", "Al", "Al", "Ti", "Ti", "Ti", "Ti", "Al", "Al", "Al", "Al", "Al", "Al", "Al", "Al"], "cartesian_positions_angstrom": [[1.968, 5.88, -15.599], [5.889, 1.959, -15.599], [1.968, 1.959, -15.599], [5.889, 5.88, -15.599], [7.848, 7.841, -15.474], [3.927, 3.921, -15.474], [3.927, 7.841, -15.474], [7.848, 3.921, -15.474], [1.966, 7.842, -13.532], [5.887, 3.921, -13.532], [5.887, 7.842, -13.532], [1.966, 3.921, -13.532], [0.007, 1.96, -13.431], [3.927, 5.88, -13.431], [7.848, 5.88, -13.431], [3.927, 1.96, -13.431], [0.009, 3.921, -11.81], [3.93, 7.842, -11.81], [0.009, 7.842, -11.81], [3.93, 3.921, -11.81], [7.842, 5.882, -10.397], [3.922, 5.882, -10.397], [3.922, 1.962, -10.397], [7.842, 1.961, -10.397], [5.882, 5.886, -9.029], [5.882, 1.966, -9.029], [1.961, 1.966, -9.03], [1.961, 5.886, -9.03], [5.882, 7.845, -7.633], [5.882, 3.925, -7.633], [1.961, 3.925, -7.634], [1.961, 7.845, -7.634], [3.92, 3.922, -6.241], [3.92, 0.001, -6.241], [0.0, 3.922, -6.241], [0.0, 0.001, -6.241], [3.921, 5.881, -4.852], [3.921, 1.96, -4.852], [0.0, 5.881, -4.852], [0.0, 1.96, -4.852], [5.881, 1.96, -3.465], [5.881, 5.881, -3.465], [1.96, 1.96, -3.465], [1.96, 5.881, -3.465], [5.881, 3.921, -2.079], [5.881, 0.0, -2.079], [1.96, 3.921, -2.079], [1.96, 0.0, -2.079], [0.0, 0.0, -0.693], [0.0, 3.921, -0.693], [3.921, 0.0, -0.693], [3.921, 3.921, -0.693], [0.0, 1.96, 0.693], [0.0, 5.881, 0.693], [3.921, 1.96, 0.693], [3.921, 5.881, 0.693], [1.96, 5.881, 2.079], [1.96, 1.96, 2.079], [5.881, 5.881, 2.079], [5.881, 1.96, 2.079], [1.96, 0.0, 3.465], [1.96, 3.921, 3.465], [5.881, 0.0, 3.465], [5.881, 3.921, 3.465], [3.921, 3.921, 4.852], [3.921, 0.0, 4.852], [7.841, 3.921, 4.852], [7.841, 0.0, 4.852], [3.921, 5.88, 6.241], [3.921, 1.959, 6.241], [7.841, 5.88, 6.242], [7.841, 1.959, 6.242], [5.879, 5.876, 7.635], [5.879, 1.956, 7.634], [1.96, 1.956, 7.634], [1.96, 5.876, 7.634], [5.878, 7.836, 9.023], [5.878, 3.915, 9.023], [1.957, 3.915, 9.023], [1.956, 7.836, 9.022], [3.916, 3.914, 10.405], [7.837, 7.835, 10.405], [3.916, 7.834, 10.405], [7.837, 3.914, 10.405], [-0.002, 1.951, 11.759], [-0.002, 5.872, 11.759], [3.919, 5.872, 11.759], [3.919, 1.951, 11.759], [3.917, 3.907, 13.451], [7.838, 7.828, 13.451], [7.838, 3.907, 13.451], [3.917, 7.828, 13.451], [5.876, 1.948, 13.577], [5.876, 5.868, 13.577], [1.956, 1.948, 13.577], [1.956, 5.868, 13.577], [7.837, 5.868, 15.495], [3.917, 1.947, 15.495], [7.837, 1.947, 15.495], [3.917, 5.868, 15.495], [5.878, 7.827, 15.607], [5.878, 3.907, 15.607], [1.958, 7.827, 15.607], [1.958, 3.907, 15.607], [1.958, 5.868, 17.545], [1.958, 1.947, 17.545], [5.878, 5.868, 17.545], [5.878, 1.947, 17.545], [7.838, 7.829, 17.544], [7.838, 3.908, 17.544], [3.918, 7.829, 17.544], [3.918, 3.908, 17.544], [1.959, 7.827, 19.446], [1.96, 3.907, 19.446], [5.88, 7.827, 19.446], [5.88, 3.907, 19.446], [-0.001, 5.868, 19.634], [-0.001, 1.947, 19.634], [3.919, 5.868, 19.634], [3.919, 1.947, 19.634], [1.96, 5.868, 21.518], [1.96, 1.947, 21.518], [5.881, 5.868, 21.518], [5.881, 1.947, 21.518], [0.001, 7.828, 21.707], [0.001, 3.907, 21.707], [3.922, 7.828, 21.707], [3.922, 3.907, 21.707], [0.001, 5.868, 23.608], [0.001, 1.948, 23.608], [3.922, 5.868, 23.608], [3.922, 1.948, 23.608], [5.882, 7.829, 23.613], [5.882, 3.909, 23.613], [1.961, 7.829, 23.613], [1.961, 3.909, 23.613]]}, "structure_relaxed_in_r2scan": {"lattice_angstrom": [[7.841, 0.0, 0.0], [0.0, 7.841, 0.0], [1.952, -1.973, 41.158]], "species": ["Ti", "Ti", "Ti", "Ti", "Al", "Al", "Al", "Al", "Al", "Al", "Al", "Al", "Ti", "Ti", "Ti", "Ti", "Si", "Si", "Si", "Si", "Ge", "Ge", "Ge", "Ge", "Si", "Si", "Si", "Si", "Ge", "Ge", "Ge", "Ge", "Si", "Si", "Si", "Si", "Ge", "Ge", "Ge", "Ge", "Si", "Si", "Si", "Si", "Ge", "Ge", "Ge", "Ge", "Si", "Si", "Si", "Si", "Ge", "Ge", "Ge", "Ge", "Si", "Si", "Si", "Si", "Ge", "Ge", "Ge", "Ge", "Si", "Si", "Si", "Si", "Ge", "Ge", "Ge", "Ge", "Si", "Si", "Si", "Si", "Ge", "Ge", "Ge", "Ge", "Si", "Si", "Si", "Si", "Ge", "Ge", "Ge", "Ge", "Ti", "Ti", "Ti", "Ti", "Al", "Al", "Al", "Al", "Al", "Al", "Al", "Al", "Ti", "Ti", "Ti", "Ti", "Al", "Al", "Al", "Al", "Al", "Al", "Al", "Al", "Ti", "Ti", "Ti", "Ti", "Al", "Al", "Al", "Al", "Al", "Al", "Al", "Al", "Ti", "Ti", "Ti", "Ti", "Al", "Al", "Al", "Al", "Al", "Al", "Al", "Al"], "cartesian_positions_angstrom": [[1.966, 5.882, -15.603], [5.887, 1.961, -15.603], [1.966, 1.961, -15.603], [5.887, 5.882, -15.603], [7.847, 7.842, -15.481], [3.927, 3.922, -15.481], [3.927, 7.842, -15.481], [7.847, 3.922, -15.481], [1.966, 7.842, -13.529], [5.887, 3.922, -13.529], [5.887, 7.842, -13.529], [1.966, 3.922, -13.529], [0.005, 1.962, -13.407], [3.926, 5.882, -13.407], [7.846, 5.882, -13.407], [3.926, 1.962, -13.407], [0.008, 3.922, -11.792], [3.929, 7.842, -11.792], [0.008, 7.842, -11.792], [3.929, 3.922, -11.792], [7.841, 5.881, -10.412], [3.921, 5.881, -10.412], [3.921, 1.961, -10.412], [7.841, 1.961, -10.412], [5.881, 5.883, -9.03], [5.881, 1.962, -9.03], [1.96, 1.962, -9.03], [1.96, 5.882, -9.03], [5.881, 7.843, -7.637], [5.881, 3.922, -7.637], [1.961, 3.922, -7.637], [1.961, 7.843, -7.637], [3.921, 3.921, -6.245], [3.921, 0.0, -6.245], [0.0, 3.921, -6.245], [0.0, 0.0, -6.245], [3.921, 5.881, -4.852], [3.921, 1.96, -4.852], [0.0, 5.881, -4.852], [0.0, 1.96, -4.852], [5.881, 1.96, -3.465], [5.881, 5.881, -3.465], [1.96, 1.96, -3.465], [1.96, 5.881, -3.465], [5.881, 3.921, -2.079], [5.881, 0.0, -2.079], [1.96, 3.921, -2.079], [1.96, 0.0, -2.079], [0.0, 0.0, -0.693], [0.0, 3.921, -0.693], [3.921, 0.0, -0.693], [3.921, 3.921, -0.693], [0.0, 1.96, 0.693], [0.0, 5.881, 0.693], [3.921, 1.96, 0.693], [3.921, 5.881, 0.693], [1.96, 5.881, 2.079], [1.96, 1.96, 2.079], [5.881, 5.881, 2.079], [5.881, 1.96, 2.079], [1.96, 0.0, 3.465], [1.96, 3.921, 3.465], [5.881, 0.0, 3.465], [5.881, 3.921, 3.465], [3.921, 3.921, 4.852], [3.921, 0.0, 4.852], [7.841, 3.921, 4.852], [7.841, 0.0, 4.852], [3.92, 5.88, 6.241], [3.92, 1.96, 6.241], [7.84, 5.88, 6.242], [7.84, 1.96, 6.242], [5.879, 5.877, 7.63], [5.879, 1.957, 7.63], [1.959, 1.957, 7.63], [1.959, 5.877, 7.63], [5.878, 7.837, 9.022], [5.879, 3.916, 9.022], [1.958, 3.916, 9.022], [1.958, 7.837, 9.022], [3.918, 3.914, 10.412], [7.839, 7.834, 10.412], [3.918, 7.834, 10.412], [7.839, 3.914, 10.412], [-0.001, 1.953, 11.757], [-0.001, 5.874, 11.757], [3.919, 5.874, 11.757], [3.919, 1.953, 11.757], [3.918, 3.912, 13.428], [7.839, 7.832, 13.428], [7.839, 3.912, 13.428], [3.918, 7.832, 13.428], [5.878, 1.951, 13.582], [5.878, 5.872, 13.582], [1.958, 1.951, 13.582], [1.958, 5.872, 13.582], [7.839, 5.871, 15.506], [3.918, 1.95, 15.506], [7.839, 1.95, 15.506], [3.918, 5.871, 15.506], [5.878, 7.831, 15.62], [5.878, 3.91, 15.62], [1.958, 7.831, 15.62], [1.958, 3.91, 15.62], [1.958, 5.87, 17.557], [1.958, 1.95, 17.557], [5.879, 5.87, 17.557], [5.879, 1.95, 17.557], [7.839, 7.83, 17.562], [7.839, 3.91, 17.562], [3.918, 7.83, 17.562], [3.918, 3.91, 17.562], [1.958, 7.83, 19.436], [1.958, 3.91, 19.436], [5.879, 7.83, 19.436], [5.879, 3.91, 19.436], [-0.002, 5.87, 19.648], [-0.002, 1.949, 19.648], [3.919, 5.87, 19.648], [3.919, 1.949, 19.648], [1.958, 5.87, 21.527], [1.958, 1.949, 21.527], [5.879, 5.87, 21.527], [5.879, 1.949, 21.527], [-0.002, 7.83, 21.734], [-0.002, 3.909, 21.734], [3.919, 7.83, 21.734], [3.919, 3.909, 21.734], [-0.002, 5.869, 23.619], [-0.002, 1.949, 23.619], [3.919, 5.869, 23.619], [3.919, 1.949, 23.619], [5.879, 7.83, 23.614], [5.879, 3.909, 23.614], [1.958, 7.83, 23.614], [1.958, 3.909, 23.614]]}}, {"contact_face": "(001)", "contact_strains_percent": [0.2, -2.6], "area_angstrom2": 92.2, "formula": "Al52Ge54Si54Ti34", "electron_barrier_eV": 0.37, "hole_barrier_eV": 0.67, "interface_energy_J_per_m2": 0.87, "depth_of_the_deepest_atom_whose_bonding_differs_from_the_bulks_angstrom": 4.2, "k_mesh": [4, 2, 1], "largest_force_eV_per_angstrom": 0.071, "relaxation_settled": true, "thickest_mixed_layer_angstrom": 0.3, "contact_atoms": 86, "contact_atoms_over_3.6_angstrom_from_the_semiconductors": 60, "structure_from_the_learned_potential": {"lattice_angstrom": [[7.841, 0.0, 0.0], [0.0, 11.762, 0.0], [-3.921, 5.864, 39.431]], "species": ["Al", "Al", "Al", "Al", "Al", "Al", "Al", "Al", "Al", "Al", "Al", "Al", "Ti", "Ti", "Al", "Ti", "Ti", "Ti", "Al", "Ti", "Ti", "Ti", "Al", "Al", "Ge", "Ge", "Ge", "Ge", "Ge", "Ge", "Ti", "Si", "Si", "Si", "Si", "Si", "Si", "Ge", "Ge", "Ge", "Ge", "Ge", "Ge", "Si", "Si", "Si", "Si", "Si", "Si", "Ge", "Ge", "Ge", "Ge", "Ge", "Ge", "Si", "Si", "Si", "Si", "Si", "Si", "Ge", "Ge", "Ge", "Ge", "Ge", "Ge", "Si", "Si", "Si", "Si", "Si", "Si", "Ge", "Ge", "Ge", "Ge", "Ge", "Ge", "Si", "Si", "Si", "Si", "Si", "Si", "Ge", "Ge", "Ge", "Ge", "Ge", "Ge", "Si", "Si", "Si", "Si", "Si", "Si", "Ge", "Ge", "Ge", "Ge", "Ge", "Ge", "Si", "Si", "Si", "Si", "Si", "Si", "Ge", "Ge", "Ge", "Ge", "Ge", "Ge", "Si", "Si", "Si", "Si", "Si", "Si", "Ge", "Ge", "Ge", "Ge", "Ge", "Ge", "Ti", "Si", "Si", "Si", "Si", "Si", "Si", "Al", "Al", "Ti", "Ti", "Ti", "Al", "Ti", "Al", "Ti", "Ti", "Ti", "Ti", "Al", "Al", "Al", "Al", "Al", "Al", "Al", "Al", "Al", "Al", "Al", "Al", "Al", "Al", "Al", "Al", "Ti", "Ti", "Ti", "Ti", "Ti", "Ti", "Ti", "Ti", "Al", "Al", "Al", "Al", "Al", "Al", "Al", "Al", "Al", "Al", "Al", "Al", "Al", "Al", "Al", "Al", "Ti", "Ti", "Ti", "Ti", "Ti", "Ti", "Ti", "Ti"], "cartesian_positions_angstrom": [[7.84, 5.971, -17.154], [5.882, 3.948, -17.158], [1.956, 3.947, -17.158], [3.92, 1.921, -17.136], [7.84, 1.908, -17.136], [5.873, 7.803, -17.097], [1.966, 7.802, -17.096], [5.876, 0.087, -17.098], [1.962, 0.088, -17.098], [3.92, 5.964, -17.097], [7.84, 9.84, -17.046], [3.919, 9.829, -17.03], [5.859, 2.102, -15.195], [1.984, 2.102, -15.194], [7.842, 3.901, -15.175], [1.914, 5.767, -15.153], [5.929, 5.768, -15.154], [7.843, 7.951, -15.13], [3.922, 3.956, -15.12], [7.841, 11.737, -15.058], [3.922, 7.935, -15.054], [3.92, 11.726, -15.05], [5.888, 9.841, -14.915], [1.957, 9.841, -14.915], [5.878, 7.626, -13.274], [1.966, 7.624, -13.27], [5.881, 0.304, -13.265], [1.967, 0.305, -13.265], [5.878, 3.866, -13.189], [1.966, 3.864, -13.187], [7.843, 5.796, -13.094], [7.844, 0.031, -11.908], [3.925, 7.838, -11.884], [3.924, 0.051, -11.887], [7.844, 7.931, -11.815], [3.923, 3.933, -11.78], [7.843, 3.811, -11.67], [3.923, 9.822, -10.522], [7.843, 9.875, -10.445], [3.921, 5.897, -10.433], [3.922, 1.975, -10.419], [7.843, 1.871, -10.337], [7.843, 5.889, -10.329], [1.988, 9.812, -9.072], [5.855, 9.81, -9.072], [5.853, 5.903, -9.012], [1.99, 5.904, -9.011], [5.855, 1.944, -9.002], [1.988, 1.945, -9.002], [5.876, 7.863, -7.639], [5.877, 3.926, -7.631], [1.966, 7.865, -7.638], [5.873, 11.745, -7.628], [1.969, 11.746, -7.628], [1.966, 3.926, -7.631], [3.921, -0.008, -6.234], [3.921, 3.92, -6.238], [3.921, 7.853, -6.242], [-0.0, -0.007, -6.246], [-0.0, 3.923, -6.245], [-0.0, 7.851, -6.25], [3.921, 1.96, -4.852], [3.921, 5.881, -4.852], [3.921, 9.802, -4.852], [0.0, 1.96, -4.852], [0.0, 5.881, -4.852], [0.0, 9.802, -4.852], [5.881, 9.802, -3.465], [5.881, 1.96, -3.465], [5.881, 5.881, -3.465], [1.96, 9.802, -3.465], [1.96, 1.96, -3.465], [1.96, 5.881, -3.465], [5.881, 0.0, -2.079], [5.881, 3.921, -2.079], [5.881, 7.841, -2.079], [1.96, 0.0, -2.079], [1.96, 3.921, -2.079], [1.96, 7.841, -2.079], [0.0, 7.841, -0.693], [0.0, 0.0, -0.693], [0.0, 3.921, -0.693], [3.921, 7.841, -0.693], [3.921, 0.0, -0.693], [3.921, 3.921, -0.693], [0.0, 9.802, 0.693], [0.0, 1.96, 0.693], [0.0, 5.881, 0.693], [3.921, 9.802, 0.693], [3.921, 1.96, 0.693], [3.921, 5.881, 0.693], [1.96, 5.881, 2.079], [1.96, 9.802, 2.079], [1.96, 1.96, 2.079], [5.881, 5.881, 2.079], [5.881, 9.802, 2.079], [5.881, 1.96, 2.079], [1.96, 7.841, 3.465], [1.96, 0.0, 3.465], [1.96, 3.921, 3.465], [5.881, 7.841, 3.465], [5.881, 0.0, 3.465], [5.881, 3.921, 3.465], [3.921, 3.921, 4.852], [3.921, 7.841, 4.852], [3.921, 0.0, 4.852], [7.841, 3.921, 4.852], [7.841, 7.841, 4.852], [7.841, 0.0, 4.852], [3.894, 5.888, 6.242], [3.896, 9.804, 6.272], [3.89, 1.948, 6.227], [7.868, 5.888, 6.241], [7.866, 9.804, 6.272], [7.872, 1.948, 6.227], [5.88, 1.856, 7.552], [5.881, 5.879, 7.581], [5.88, 9.874, 7.648], [1.96, 1.967, 7.655], [1.96, 5.883, 7.672], [1.96, 9.812, 7.725], [5.881, 3.762, 8.876], [1.96, 3.916, 9.013], [5.881, 7.96, 9.014], [1.959, 7.839, 9.087], [1.959, 0.027, 9.088], [5.879, 11.779, 9.108], [5.876, 5.788, 10.281], [7.832, 3.861, 10.458], [3.923, 3.859, 10.46], [3.912, 0.331, 10.512], [0.003, 0.331, 10.512], [-0.002, 7.555, 10.537], [3.915, 7.555, 10.539], [7.832, 9.828, 12.065], [3.922, 9.827, 12.067], [5.876, 11.723, 12.219], [1.955, 11.709, 12.212], [1.957, 7.92, 12.219], [1.955, 3.944, 12.273], [5.878, 7.952, 12.304], [5.876, 3.864, 12.331], [7.778, 5.74, 12.342], [3.973, 5.742, 12.342], [3.889, 2.089, 12.396], [0.022, 2.088, 12.395], [1.955, 9.813, 14.203], [5.876, 9.828, 14.222], [1.956, 5.946, 14.278], [7.842, 7.789, 14.276], [3.909, 7.789, 14.276], [3.911, 0.066, 14.281], [7.838, 0.066, 14.281], [5.876, 1.888, 14.324], [1.956, 1.904, 14.325], [5.876, 5.954, 14.339], [7.833, 3.932, 14.346], [3.92, 3.932, 14.346], [1.956, 3.93, 16.329], [5.877, 3.928, 16.333], [3.914, 9.806, 16.272], [7.84, 9.806, 16.27], [7.844, 5.786, 16.313], [3.912, 5.786, 16.313], [1.956, 11.638, 16.292], [5.878, 11.636, 16.296], [7.84, 2.067, 16.298], [3.915, 2.067, 16.298], [1.957, 7.968, 16.276], [5.877, 7.974, 16.28], [7.838, 3.922, 18.319], [3.917, 3.921, 18.318], [1.957, 9.801, 18.293], [5.878, 9.801, 18.294], [7.838, 0.071, 18.298], [3.916, 0.072, 18.298], [1.956, 5.953, 18.316], [5.878, 5.954, 18.315], [7.838, 7.783, 18.3], [3.917, 7.783, 18.301], [1.956, 1.902, 18.313], [5.877, 1.902, 18.312], [1.956, 3.925, 20.339], [5.881, 3.926, 20.339], [3.918, 9.809, 20.283], [7.839, 9.809, 20.285], [7.84, 5.759, 20.323], [3.918, 5.758, 20.319], [1.953, 11.665, 20.297], [5.885, 11.665, 20.297], [7.839, 2.086, 20.337], [3.919, 2.091, 20.333], [1.957, 7.948, 20.315], [5.881, 7.948, 20.315]]}, "structure_relaxed_in_r2scan": {"lattice_angstrom": [[7.841, 0.0, 0.0], [0.0, 11.762, 0.0], [-3.927, 5.864, 39.463]], "species": ["Al", "Al", "Al", "Al", "Al", "Al", "Al", "Al", "Al", "Al", "Al", "Al", "Ti", "Ti", "Al", "Ti", "Ti", "Ti", "Al", "Ti", "Ti", "Ti", "Al", "Al", "Ge", "Ge", "Ge", "Ge", "Ge", "Ge", "Ti", "Si", "Si", "Si", "Si", "Si", "Si", "Ge", "Ge", "Ge", "Ge", "Ge", "Ge", "Si", "Si", "Si", "Si", "Si", "Si", "Ge", "Ge", "Ge", "Ge", "Ge", "Ge", "Si", "Si", "Si", "Si", "Si", "Si", "Ge", "Ge", "Ge", "Ge", "Ge", "Ge", "Si", "Si", "Si", "Si", "Si", "Si", "Ge", "Ge", "Ge", "Ge", "Ge", "Ge", "Si", "Si", "Si", "Si", "Si", "Si", "Ge", "Ge", "Ge", "Ge", "Ge", "Ge", "Si", "Si", "Si", "Si", "Si", "Si", "Ge", "Ge", "Ge", "Ge", "Ge", "Ge", "Si", "Si", "Si", "Si", "Si", "Si", "Ge", "Ge", "Ge", "Ge", "Ge", "Ge", "Si", "Si", "Si", "Si", "Si", "Si", "Ge", "Ge", "Ge", "Ge", "Ge", "Ge", "Ti", "Si", "Si", "Si", "Si", "Si", "Si", "Al", "Al", "Ti", "Ti", "Ti", "Al", "Ti", "Al", "Ti", "Ti", "Ti", "Ti", "Al", "Al", "Al", "Al", "Al", "Al", "Al", "Al", "Al", "Al", "Al", "Al", "Al", "Al", "Al", "Al", "Ti", "Ti", "Ti", "Ti", "Ti", "Ti", "Ti", "Ti", "Al", "Al", "Al", "Al", "Al", "Al", "Al", "Al", "Al", "Al", "Al", "Al", "Al", "Al", "Al", "Al", "Ti", "Ti", "Ti", "Ti", "Ti", "Ti", "Ti", "Ti"], "cartesian_positions_angstrom": [[7.844, 5.959, -17.176], [5.883, 3.959, -17.172], [1.964, 3.959, -17.172], [3.924, 1.936, -17.154], [7.844, 1.918, -17.147], [5.88, 7.803, -17.094], [1.968, 7.803, -17.095], [5.883, 0.083, -17.096], [1.964, 0.084, -17.095], [3.924, 5.953, -17.095], [7.845, 9.829, -17.032], [3.923, 9.83, -17.025], [5.867, 2.116, -15.219], [1.981, 2.116, -15.218], [7.845, 3.895, -15.207], [1.91, 5.754, -15.164], [5.938, 5.753, -15.165], [7.845, 7.948, -15.12], [3.924, 3.956, -15.163], [7.845, 11.721, -15.046], [3.923, 7.932, -15.062], [3.923, 11.74, -15.059], [5.882, 9.832, -14.904], [1.966, 9.834, -14.903], [5.849, 7.575, -13.286], [1.998, 7.574, -13.286], [5.873, 0.339, -13.276], [1.975, 0.338, -13.275], [5.88, 3.825, -13.196], [1.967, 3.824, -13.196], [7.844, 5.782, -13.091], [7.845, 0.004, -11.922], [3.924, 7.868, -11.856], [3.924, 0.035, -11.882], [7.844, 7.937, -11.81], [3.924, 3.946, -11.776], [7.844, 3.785, -11.656], [3.923, 9.834, -10.484], [7.844, 9.873, -10.431], [3.923, 5.909, -10.43], [3.923, 1.974, -10.428], [7.844, 1.839, -10.342], [7.844, 5.882, -10.34], [1.984, 9.812, -9.048], [5.863, 9.812, -9.048], [5.857, 5.91, -9.014], [1.99, 5.91, -9.013], [5.855, 1.935, -9.007], [1.992, 1.935, -9.007], [5.88, 7.86, -7.63], [5.88, 3.924, -7.644], [1.964, 7.86, -7.63], [5.878, 11.749, -7.62], [1.966, 11.749, -7.62], [1.964, 3.924, -7.644], [3.922, -0.009, -6.232], [3.922, 3.919, -6.246], [3.922, 7.852, -6.24], [0.001, -0.006, -6.238], [0.001, 3.922, -6.25], [0.001, 7.851, -6.242], [3.921, 1.96, -4.852], [3.921, 5.881, -4.852], [3.921, 9.802, -4.852], [0.0, 1.96, -4.852], [0.0, 5.881, -4.852], [0.0, 9.802, -4.852], [5.881, 9.802, -3.465], [5.881, 1.96, -3.465], [5.881, 5.881, -3.465], [1.96, 9.802, -3.465], [1.96, 1.96, -3.465], [1.96, 5.881, -3.465], [5.881, 0.0, -2.079], [5.881, 3.921, -2.079], [5.881, 7.841, -2.079], [1.96, 0.0, -2.079], [1.96, 3.921, -2.079], [1.96, 7.841, -2.079], [0.0, 7.841, -0.693], [0.0, 0.0, -0.693], [0.0, 3.921, -0.693], [3.921, 7.841, -0.693], [3.921, 0.0, -0.693], [3.921, 3.921, -0.693], [0.0, 9.802, 0.693], [0.0, 1.96, 0.693], [0.0, 5.881, 0.693], [3.921, 9.802, 0.693], [3.921, 1.96, 0.693], [3.921, 5.881, 0.693], [1.96, 5.881, 2.079], [1.96, 9.802, 2.079], [1.96, 1.96, 2.079], [5.881, 5.881, 2.079], [5.881, 9.802, 2.079], [5.881, 1.96, 2.079], [1.96, 7.841, 3.465], [1.96, 0.0, 3.465], [1.96, 3.921, 3.465], [5.881, 7.841, 3.465], [5.881, 0.0, 3.465], [5.881, 3.921, 3.465], [3.921, 3.921, 4.852], [3.921, 7.841, 4.852], [3.921, 0.0, 4.852], [7.841, 3.921, 4.852], [7.841, 7.841, 4.852], [7.841, 0.0, 4.852], [3.895, 5.898, 6.242], [3.896, 9.805, 6.26], [3.889, 1.941, 6.232], [7.865, 5.897, 6.242], [7.864, 9.805, 6.26], [7.871, 1.942, 6.232], [5.88, 1.837, 7.56], [5.879, 5.872, 7.577], [5.881, 9.869, 7.631], [1.959, 1.98, 7.659], [1.959, 5.899, 7.666], [1.96, 9.821, 7.702], [5.879, 3.757, 8.88], [1.958, 3.939, 9.018], [5.879, 7.956, 9.021], [1.958, 7.868, 9.09], [1.958, 0.025, 9.092], [5.879, 11.752, 9.125], [5.879, 5.792, 10.285], [7.83, 3.84, 10.459], [3.927, 3.839, 10.459], [3.909, 0.371, 10.512], [0.007, 0.372, 10.512], [0.028, 7.518, 10.542], [3.888, 7.518, 10.542], [7.838, 9.825, 12.02], [3.918, 9.826, 12.022], [5.877, 11.71, 12.187], [1.958, 11.721, 12.191], [1.958, 7.924, 12.198], [1.958, 3.944, 12.298], [5.877, 7.956, 12.272], [5.877, 3.863, 12.347], [7.781, 5.735, 12.332], [3.976, 5.736, 12.332], [3.897, 2.096, 12.393], [0.018, 2.097, 12.394], [1.957, 9.813, 14.181], [5.877, 9.819, 14.191], [1.957, 5.936, 14.26], [7.843, 7.793, 14.254], [3.912, 7.793, 14.255], [3.915, 0.062, 14.26], [7.84, 0.062, 14.26], [5.877, 1.901, 14.318], [1.957, 1.922, 14.324], [5.878, 5.944, 14.34], [7.838, 3.945, 14.342], [3.917, 3.945, 14.342], [1.956, 3.933, 16.328], [5.878, 3.929, 16.332], [3.914, 9.805, 16.267], [7.84, 9.805, 16.267], [7.84, 5.799, 16.315], [3.915, 5.799, 16.314], [1.956, 11.651, 16.283], [5.878, 11.643, 16.293], [7.834, 2.065, 16.285], [3.921, 2.067, 16.286], [1.956, 7.959, 16.261], [5.878, 7.967, 16.275], [7.838, 3.921, 18.329], [3.917, 3.924, 18.328], [1.956, 9.8, 18.297], [5.877, 9.803, 18.298], [7.838, 0.065, 18.302], [3.917, 0.068, 18.3], [1.956, 5.946, 18.325], [5.878, 5.949, 18.326], [7.84, 7.792, 18.308], [3.916, 7.791, 18.305], [1.955, 1.912, 18.319], [5.879, 1.91, 18.321], [1.955, 3.924, 20.356], [5.88, 3.924, 20.356], [3.916, 9.809, 20.295], [7.838, 9.813, 20.298], [7.838, 5.771, 20.348], [3.917, 5.765, 20.34], [1.955, 11.677, 20.31], [5.88, 11.677, 20.31], [7.838, 2.077, 20.368], [3.917, 2.087, 20.354], [1.961, 7.946, 20.341], [5.873, 7.947, 20.34]]}}, {"contact_face": "(010)", "contact_strains_percent": [0.2, -1.8], "area_angstrom2": 76.9, "formula": "Al59Ge41Si38Ti32", "electron_barrier_eV": 0.53, "hole_barrier_eV": 0.5, "interface_energy_J_per_m2": 1.08, "depth_of_the_deepest_atom_whose_bonding_differs_from_the_bulks_angstrom": 4.2, "k_mesh": [4, 4, 1], "largest_force_eV_per_angstrom": 0.051, "relaxation_settled": true, "thickest_mixed_layer_angstrom": 2.2, "contact_atoms": 91, "contact_atoms_over_3.6_angstrom_from_the_semiconductors": 66, "structure_from_the_learned_potential": {"lattice_angstrom": [[3.921, 7.841, 0.0], [-7.841, 3.921, 0.0], [0.841, 3.589, 40.096]], "species": ["Al", "Al", "Al", "Al", "Al", "Al", "Al", "Al", "Al", "Al", "Ti", "Ti", "Ti", "Al", "Ti", "Ti", "Al", "Al", "Al", "Al", "Ge", "Ge", "Ge", "Ge", "Ti", "Ge", "Ge", "Si", "Si", "Si", "Si", "Si", "Ge", "Ge", "Ge", "Ge", "Ge", "Si", "Si", "Si", "Si", "Si", "Ge", "Ge", "Ge", "Ge", "Ge", "Si", "Si", "Si", "Si", "Si", "Ge", "Ge", "Ge", "Ge", "Ge", "Si", "Si", "Si", "Si", "Si", "Ge", "Ge", "Ge", "Ge", "Ge", "Si", "Si", "Si", "Si", "Si", "Ge", "Ge", "Ge", "Ge", "Ge", "Si", "Si", "Si", "Si", "Si", "Ge", "Ge", "Ge", "Ge", "Ge", "Si", "Si", "Si", "Si", "Si", "Ge", "Ge", "Ge", "Ge", "Ge", "Ti", "Si", "Si", "Al", "Al", "Ti", "Ti", "Al", "Ti", "Al", "Si", "Ti", "Ti", "Al", "Al", "Al", "Al", "Al", "Al", "Al", "Al", "Al", "Al", "Ti", "Ti", "Ti", "Ti", "Ti", "Al", "Al", "Al", "Al", "Al", "Al", "Al", "Al", "Al", "Al", "Ti", "Ti", "Ti", "Ti", "Ti", "Al", "Al", "Al", "Al", "Al", "Al", "Al", "Al", "Al", "Al", "Ti", "Ti", "Ti", "Ti", "Ti", "Al", "Al", "Al", "Al", "Al", "Al", "Al", "Al", "Al", "Al", "Ti", "Ti", "Ti", "Ti", "Ti"], "cartesian_positions_angstrom": [[2.149, 8.384, -14.69], [-6.848, 4.053, -14.691], [-0.556, 8.805, -14.652], [-3.688, 6.435, -14.647], [-3.307, 9.168, -14.631], [-6.428, 6.814, -14.624], [-1.343, 3.32, -14.634], [1.772, 5.619, -14.622], [-4.095, 3.694, -14.626], [-0.943, 6.046, -14.601], [-0.192, 1.671, -12.85], [0.562, 7.256, -12.708], [-4.77, 7.945, -12.678], [3.259, 6.793, -12.692], [-1.723, 10.346, -12.701], [-2.56, 4.933, -12.71], [-2.107, 7.635, -12.592], [-5.296, 5.216, -12.612], [-2.837, 2.184, -12.582], [0.251, 4.386, -12.511], [-6.988, 4.028, -10.88], [-0.273, 9.14, -10.642], [-3.919, 6.248, -10.608], [-0.007, 6.006, -10.468], [2.128, 8.008, -10.498], [-4.026, 9.312, -10.46], [0.02, 2.535, -10.392], [-2.001, 5.964, -9.126], [-2.036, 9.659, -9.077], [-5.813, 5.914, -9.097], [-2.033, 2.084, -9.048], [1.907, 5.857, -8.983], [-5.864, 3.894, -7.732], [-2.034, 4.016, -7.667], [1.995, 7.888, -7.611], [-1.955, 7.806, -7.584], [-5.866, 7.812, -7.584], [0.017, 7.841, -6.244], [-3.961, 3.922, -6.252], [-3.913, 7.843, -6.214], [0.047, -0.001, -6.266], [-0.034, 3.923, -6.266], [-3.921, 1.96, -4.852], [-3.921, 5.881, -4.852], [-3.921, 9.802, -4.852], [0.0, 1.96, -4.852], [0.0, 5.881, -4.852], [1.96, 5.881, -3.465], [-1.96, 1.96, -3.465], [-1.96, 5.881, -3.465], [-1.96, 9.802, -3.465], [-5.881, 5.881, -3.465], [1.96, 7.841, -2.079], [-1.96, 3.921, -2.079], [-1.96, 7.841, -2.079], [-5.881, 3.921, -2.079], [1.96, 3.921, -2.079], [-3.921, 7.841, -0.693], [0.0, 0.0, -0.693], [0.0, 3.921, -0.693], [0.0, 7.841, -0.693], [-3.921, 3.921, -0.693], [-3.921, 9.802, 0.693], [0.0, 1.96, 0.693], [0.0, 5.881, 0.693], [-3.921, 1.96, 0.693], [-3.921, 5.881, 0.693], [-1.96, 5.881, 2.079], [-1.96, 9.802, 2.079], [-5.881, 5.881, 2.079], [1.96, 5.881, 2.079], [-1.96, 1.96, 2.079], [-1.96, 7.841, 3.465], [-5.881, 3.921, 3.465], [1.96, 3.921, 3.465], [1.96, 7.841, 3.465], [-1.96, 3.921, 3.465], [0.0, 3.921, 4.852], [0.0, 7.841, 4.852], [-3.921, 3.921, 4.852], [-3.921, 7.841, 4.852], [0.0, 0.0, 4.852], [-0.004, 5.885, 6.271], [-3.891, 1.96, 6.237], [-3.921, 5.868, 6.301], [-3.952, 9.8, 6.178], [0.054, 1.965, 6.209], [-2.02, 9.844, 7.576], [-1.864, 1.915, 7.637], [1.998, 5.812, 7.644], [-5.91, 5.917, 7.732], [-1.954, 5.871, 7.777], [-2.542, 7.97, 9.045], [2.276, 7.759, 9.044], [-6.325, 3.925, 9.058], [-1.395, 3.84, 9.118], [1.802, 3.949, 9.185], [-0.011, 9.719, 9.216], [-0.282, 7.048, 9.596], [-3.803, 4.482, 9.65], [-4.379, 8.872, 11.133], [-2.133, 5.754, 11.288], [0.555, 5.176, 11.283], [3.832, 7.752, 11.313], [-5.222, 3.263, 11.351], [-4.91, 6.099, 11.378], [1.102, 8.151, 11.355], [0.234, 2.496, 11.413], [-2.436, 3.03, 11.486], [-1.631, 8.412, 11.484], [2.235, 6.475, 13.225], [-3.284, 7.283, 13.286], [1.834, 3.755, 13.292], [-2.887, 10.022, 13.298], [-6.401, 4.921, 13.332], [-0.908, 4.143, 13.348], [-0.491, 6.874, 13.349], [-3.663, 4.544, 13.365], [-1.282, 1.394, 13.357], [-0.11, 9.635, 13.379], [0.677, 5.309, 15.197], [-1.713, 8.453, 15.222], [3.797, 7.648, 15.211], [-2.464, 2.956, 15.244], [-4.827, 6.114, 15.213], [1.058, 8.046, 15.411], [-5.225, 3.357, 15.419], [0.278, 2.564, 15.42], [-2.081, 5.711, 15.418], [-4.443, 8.846, 15.399], [-0.511, 6.881, 17.291], [-2.87, 10.019, 17.294], [-1.295, 1.388, 17.298], [-3.652, 4.534, 17.296], [1.84, 3.749, 17.292], [2.232, 6.49, 17.484], [-0.123, 9.627, 17.487], [-6.394, 4.921, 17.488], [-0.908, 4.135, 17.486], [-3.256, 7.279, 17.48], [1.056, 8.06, 19.388], [-5.218, 3.356, 19.388], [0.272, 2.571, 19.388], [-2.081, 5.709, 19.386], [-4.433, 8.845, 19.387], [3.8, 7.666, 19.39], [-2.474, 2.962, 19.389], [-4.824, 6.1, 19.387], [0.664, 5.315, 19.387], [-1.688, 8.452, 19.389], [2.234, 6.488, 21.294], [-0.117, 9.628, 21.293], [-6.393, 4.92, 21.29], [-0.902, 4.137, 21.286], [-3.255, 7.275, 21.287], [-1.295, 1.392, 21.478], [-3.648, 4.532, 21.478], [1.842, 3.746, 21.48], [-0.511, 6.886, 21.478], [-2.861, 10.018, 21.485], [1.059, 8.061, 23.366], [-5.214, 3.353, 23.366], [0.27, 2.564, 23.36], [-2.08, 5.713, 23.355], [-4.424, 8.84, 23.364], [3.799, 7.664, 23.562], [-2.477, 2.955, 23.545], [-4.825, 6.095, 23.55], [0.666, 5.331, 23.544], [-1.672, 8.45, 23.567]]}, "structure_relaxed_in_r2scan": {"lattice_angstrom": [[3.921, 7.841, 0.0], [-7.841, 3.921, 0.0], [0.832, 3.578, 40.096]], "species": ["Al", "Al", "Al", "Al", "Al", "Al", "Al", "Al", "Al", "Al", "Ti", "Ti", "Ti", "Al", "Ti", "Ti", "Al", "Al", "Al", "Al", "Ge", "Ge", "Ge", "Ge", "Ti", "Ge", "Ge", "Si", "Si", "Si", "Si", "Si", "Ge", "Ge", "Ge", "Ge", "Ge", "Si", "Si", "Si", "Si", "Si", "Ge", "Ge", "Ge", "Ge", "Ge", "Si", "Si", "Si", "Si", "Si", "Ge", "Ge", "Ge", "Ge", "Ge", "Si", "Si", "Si", "Si", "Si", "Ge", "Ge", "Ge", "Ge", "Ge", "Si", "Si", "Si", "Si", "Si", "Ge", "Ge", "Ge", "Ge", "Ge", "Si", "Si", "Si", "Si", "Si", "Ge", "Ge", "Ge", "Ge", "Ge", "Si", "Si", "Si", "Si", "Si", "Ge", "Ge", "Ge", "Ge", "Ge", "Ti", "Si", "Si", "Al", "Al", "Ti", "Ti", "Al", "Ti", "Al", "Si", "Ti", "Ti", "Al", "Al", "Al", "Al", "Al", "Al", "Al", "Al", "Al", "Al", "Ti", "Ti", "Ti", "Ti", "Ti", "Al", "Al", "Al", "Al", "Al", "Al", "Al", "Al", "Al", "Al", "Ti", "Ti", "Ti", "Ti", "Ti", "Al", "Al", "Al", "Al", "Al", "Al", "Al", "Al", "Al", "Al", "Ti", "Ti", "Ti", "Ti", "Ti", "Al", "Al", "Al", "Al", "Al", "Al", "Al", "Al", "Al", "Al", "Ti", "Ti", "Ti", "Ti", "Ti"], "cartesian_positions_angstrom": [[2.156, 8.401, -14.694], [-6.841, 4.065, -14.672], [-0.55, 8.814, -14.647], [-3.686, 6.447, -14.634], [-3.29, 9.178, -14.628], [-6.426, 6.821, -14.618], [-1.336, 3.328, -14.624], [1.776, 5.63, -14.618], [-4.092, 3.704, -14.608], [-0.944, 6.062, -14.608], [-0.2, 1.696, -12.85], [0.575, 7.253, -12.712], [-4.753, 7.993, -12.69], [3.273, 6.818, -12.688], [-1.724, 10.35, -12.678], [-2.54, 4.944, -12.72], [-2.1, 7.646, -12.579], [-5.274, 5.232, -12.6], [-2.851, 2.181, -12.589], [0.248, 4.399, -12.498], [-7.02, 4.042, -10.872], [-0.271, 9.079, -10.657], [-3.905, 6.241, -10.628], [-0.001, 6.022, -10.444], [2.136, 7.986, -10.458], [-4.058, 9.282, -10.476], [-0.01, 2.544, -10.384], [-1.997, 5.963, -9.117], [-2.061, 9.651, -9.106], [-5.821, 5.914, -9.11], [-1.992, 2.071, -8.978], [1.898, 5.843, -8.932], [-5.859, 3.892, -7.745], [-2.029, 4.032, -7.65], [1.982, 7.871, -7.583], [-1.972, 7.817, -7.582], [-5.856, 7.787, -7.577], [-0.002, 7.841, -6.233], [-3.962, 3.92, -6.248], [-3.909, 7.841, -6.2], [0.053, -0.005, -6.264], [-0.025, 3.923, -6.26], [-3.921, 1.96, -4.852], [-3.921, 5.881, -4.852], [-3.921, 9.802, -4.852], [0.0, 1.96, -4.852], [0.0, 5.881, -4.852], [1.96, 5.881, -3.465], [-1.96, 1.96, -3.465], [-1.96, 5.881, -3.465], [-1.96, 9.802, -3.465], [-5.881, 5.881, -3.465], [1.96, 7.841, -2.079], [-1.96, 3.921, -2.079], [-1.96, 7.841, -2.079], [-5.881, 3.921, -2.079], [1.96, 3.921, -2.079], [-3.921, 7.841, -0.693], [0.0, 0.0, -0.693], [0.0, 3.921, -0.693], [0.0, 7.841, -0.693], [-3.921, 3.921, -0.693], [-3.921, 9.802, 0.693], [0.0, 1.96, 0.693], [0.0, 5.881, 0.693], [-3.921, 1.96, 0.693], [-3.921, 5.881, 0.693], [-1.96, 5.881, 2.079], [-1.96, 9.802, 2.079], [-5.881, 5.881, 2.079], [1.96, 5.881, 2.079], [-1.96, 1.96, 2.079], [-1.96, 7.841, 3.465], [-5.881, 3.921, 3.465], [1.96, 3.921, 3.465], [1.96, 7.841, 3.465], [-1.96, 3.921, 3.465], [0.0, 3.921, 4.852], [0.0, 7.841, 4.852], [-3.921, 3.921, 4.852], [-3.921, 7.841, 4.852], [0.0, 0.0, 4.852], [-0.007, 5.885, 6.262], [-3.891, 1.962, 6.228], [-3.918, 5.87, 6.306], [-3.972, 9.802, 6.176], [0.082, 1.966, 6.202], [-2.031, 9.836, 7.54], [-1.85, 1.926, 7.585], [1.985, 5.85, 7.638], [-5.896, 5.918, 7.744], [-1.944, 5.879, 7.754], [-2.473, 7.962, 9.037], [2.274, 7.794, 9.033], [-6.314, 3.917, 9.059], [-1.417, 3.838, 9.101], [1.782, 3.975, 9.183], [-0.007, 9.728, 9.212], [-0.219, 7.068, 9.582], [-3.814, 4.467, 9.645], [-4.374, 8.837, 11.096], [-2.148, 5.746, 11.286], [0.557, 5.176, 11.283], [3.851, 7.784, 11.296], [-5.199, 3.256, 11.361], [-4.947, 6.072, 11.387], [1.106, 8.157, 11.361], [0.245, 2.532, 11.402], [-2.42, 3.027, 11.499], [-1.627, 8.415, 11.488], [2.235, 6.468, 13.22], [-3.296, 7.287, 13.28], [1.828, 3.752, 13.306], [-2.887, 10.013, 13.286], [-6.406, 4.919, 13.345], [-0.911, 4.146, 13.359], [-0.493, 6.872, 13.347], [-3.661, 4.54, 13.364], [-1.281, 1.391, 13.351], [-0.106, 9.625, 13.399], [0.665, 5.31, 15.2], [-1.719, 8.456, 15.229], [3.795, 7.644, 15.201], [-2.458, 2.958, 15.25], [-4.83, 6.112, 15.205], [1.051, 8.042, 15.414], [-5.219, 3.355, 15.425], [0.276, 2.561, 15.422], [-2.085, 5.713, 15.421], [-4.448, 8.844, 15.408], [-0.519, 6.878, 17.298], [-2.872, 10.016, 17.299], [-1.294, 1.384, 17.298], [-3.653, 4.534, 17.304], [1.838, 3.744, 17.291], [2.226, 6.486, 17.504], [-0.126, 9.624, 17.499], [-6.393, 4.915, 17.502], [-0.91, 4.135, 17.505], [-3.258, 7.276, 17.5], [1.054, 8.054, 19.392], [-5.219, 3.352, 19.394], [0.269, 2.566, 19.394], [-2.083, 5.71, 19.393], [-4.436, 8.84, 19.392], [3.796, 7.664, 19.395], [-2.476, 2.962, 19.394], [-4.826, 6.098, 19.391], [0.659, 5.31, 19.39], [-1.691, 8.449, 19.394], [2.231, 6.482, 21.283], [-0.12, 9.628, 21.284], [-6.398, 4.919, 21.279], [-0.908, 4.136, 21.284], [-3.257, 7.279, 21.282], [-1.296, 1.386, 21.486], [-3.653, 4.531, 21.486], [1.838, 3.742, 21.485], [-0.514, 6.888, 21.485], [-2.865, 10.019, 21.495], [1.056, 8.056, 23.365], [-5.216, 3.354, 23.364], [0.269, 2.565, 23.365], [-2.086, 5.715, 23.36], [-4.428, 8.841, 23.369], [3.794, 7.66, 23.584], [-2.476, 2.952, 23.552], [-4.828, 6.102, 23.561], [0.665, 5.33, 23.544], [-1.675, 8.445, 23.586]]}}], "notes_on_the_results": {"notes": ["at electron barriers under 0.13 eV the Fermi level is inside r²SCAN's own conduction band, whose electrons may hold the barrier up", "in 1 of its 3 cells the two crystals have mixed, so the interface isn't abrupt: the barrier there is that of the mixed layer found, and not of the contact's own crystal and face, and the interface energy includes the heat of that reaction, as far as this thin cell and short search let it go", "the search could add or remove atoms at the chemical potentials given, as if from a reservoir, and the interface energy includes what that gained; had the two crystals been their only source, with pure elements left over, the same cells would give 1.30 J/m², or less if those elements reacted in turn"]}, "run_times": ["structure search with the learned potential PET-MAD, 3 runs (136 to 194 atoms): 682 to 965 s each on 16 vCPUs (AMD EPYC).", "r²SCAN relaxation in our DFT code, 3 runs (136 to 194 atoms): 78 to 285 s each on 16 vCPUs (AMD EPYC, Intel Xeon).", "r²SCAN single point in our DFT code (136 atoms): 916 s on 16 vCPUs (Intel Xeon).", "r²SCAN single point in our DFT code, 2 runs (170 to 194 atoms): 227 to 239 s each on 16 vCPUs (Intel Xeon)."]}